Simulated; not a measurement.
{"formula": "NbRu", "space_group": "P4/mmm", "property": "Raman spectrum", "method": {"name": "harmonic modes at Γ, from force constants by displacements in r²SCAN", "program": "The DFT code, with our own scripts for the modes and their symmetries", "known_error": "In our tests on 8 metals, half of 23 measured Raman lines were met within 2.1%, but three were 13 to 15% off."}, "notes": ["Scattering by magnons is left out.", "The k-points can move a metal's low modes far: in our tests a denser mesh raised one by half in one metal, and made a large imaginary one real in another.", "Wavevectors q are in the reciprocal axes of the conventional cell."], "caution": "Some of these results are doubtful; see the notes after them.", "values": {"lines_allowed_by_symmetry": 0, "strongest_line_cm-1": null, "strongest_line_percent_of_area": null, "strongest_line_efficiency_1e-9_per_cm_per_sr": 0, "total_efficiency_1e-9_per_cm_per_sr": 0, "lines": [], "optical_modes_by_where_symmetry_allows_them": {"infrared": "A2u + Eu"}}, "structure": {"cell": {"a": 3.22, "c": 3.05}, "sites": [["Nb", "1a", 0, 0, 0], ["Ru", "1d", 0.5, 0.5, 0.5]], "relaxed_in": "r²SCAN", "starting_structure": "a calculated one from the Materials Project"}, "ground_state": {"method": "r²SCAN", "program": "dft", "energy_above_hull_meV_per_atom": 94, "magnetic_order": "ferromagnetic"}, "notes_on_the_results": {"notes": ["There is no first-order Raman line. Weaker scattering by pairs of phonons isn't calculated.", "The forces are far from proportional to the displacements, so these frequencies are rough.", "Its harmonic spectrum, by frozen waves, has a mode of 103i cm⁻¹ at q = (1/2, 1/4, 1/4), so the crystal may distort at 0 K, and all of this is for the undistorted structure. r²SCAN can invent an imaginary mode in a magnetic metal: in our test it gave a stable ferromagnet (hcp Co) a large one, in two programs. But 18% of the modes in its spectrum are imaginary, against 1% in that test.", "The remaining notes are on the crystal's structure and ground state.", "The crystal's relaxation began in space group Pm-3m with 2 atoms in the primitive cell, and didn't keep that symmetry.", "The crystal lies 94 meV per atom above another structure of this formula, one built by analogy with a form of Nb₅VRu₆, in space group Immm.", "DFT often gives a metal weak moments that the real one lacks, so this one's may not be real.", "The ground state leaves out spin–orbit coupling, which is strong on Ru, and can change or remove the moments, and with them the order and any gap."]}, "run_times": {"this_property": ["r²SCAN finite-difference Γ-point phonons with their ground state (2 atoms, 6,000 k-points, spin-polarised): 56 s on 16 vCPUs (Intel Xeon)."]}}